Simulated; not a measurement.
{"formula": "Na2Hf(OH)6", "space_group": "R-3", "property": "surface energy and band edges", "of": {"face": "(1 0 -1 4)", "termination": "H, with OH at 0.71 Å, NaOH at 1.59 Å and O at 2.43 Å beneath it as cut"}, "method": {"name": "r²SCAN+rVV10 on a slab, with HSE06 for the band edges that are marked so", "program": "dft", "known_error": "In our tests on ten faces, ionisation energies were on average 0.4 eV off in HSE06 and 0.8 in r²SCAN, and up to 1.1 and 1.7 too low (MgO), and seven faces' affinities 0.3 and 0.4 eV off on average, and up to 0.9 and 1.2; the surface energy is untested."}, "notes": ["The band edges are the crystal's own, and leave out the face's states in the gap.", "Layers, chains or molecules can stay where the learned potential left them, with forces under the limit, so the outer atoms' moves are unsure.", "The cut isn't flat, but goes round some atoms.", "The cut breaks 8.2 Na–O (2.38 to 2.39 Å) bonds per nm², for the two new faces together.", "The slab is bare and stoichiometric. A learned potential (PET-OMat) chose its cut and starting positions, from which r²SCAN+rVV10 relaxed it, with its middle held. A reconstruction may have been missed.", "The values leave out spin–orbit coupling.", "The remaining notes are on the crystal's structure and ground state.", "The gap in r²SCAN+rVV10 is typically 20 to 30% too narrow, by our tests."], "caution": "Some of these results are doubtful; see the notes after them.", "structure": {"cell": {"a": 5.913, "c": 14.005}, "sites": [["Na", "6c", 0, 0, 0.332], ["Hf", "3a", 0, 0, 0], ["O", "18f", 0.0037, 0.2966, 0.0819], ["H", "18f", -0.0266, 0.7034, 0.8499]], "relaxed_in": "r²SCAN+rVV10", "starting_structure": "a measured one from the Crystallography Open Database", "slab": {"atoms": 90, "thickness_A": 17.3, "surface_cell": {"a": 5.91, "b": 8.27, "gamma": 90.0}}}, "values": {"surface_energy_J_per_m2": null, "ionisation_energy_eV": 5.6, "electron_affinity_eV": 0.29, "ionisation_energy_hse06_eV": 6.42, "electron_affinity_hse06_eV": -0.12, "gap_at_face_eV": 4.81, "empty_surface_states_below_conduction_bottom_eV": 0.5, "tensile_surface_stress_averaged_over_directions_N_per_m": 0.3, "outer_atoms_move_out_from_slab_middle_A": {"H": -0.25}}, "ground_state": {"method": "r²SCAN+rVV10", "program": "dft", "energy_above_hull_meV_per_atom": 11, "magnetic_order": "none"}, "notes_on_the_results": {"notes": ["Relaxed in a learned potential, the crystal would itself distort in this face's cell. That may have lowered the surface energy by up to 0.05 J/m², so it isn't given as a value. The slab's free planes may have distorted too, so its other values are less sure.", "Relaxing moves H atoms by up to 1.5 Å, so the values are of a face that has rearranged, and may no longer end as it was cut.", "Hydrogen atoms well under the face turn as it relaxes, so a thicker slab may have a lower surface energy, and a thinner slab gives 0.45 J/m².", "The lowest of the face's empty states lies only 0.79 eV under the vacuum level, and so may reach well outside the face.", "The surface stress isn't converged with thickness: a thinner slab gives -0.1 N/m."]}, "run_times": {"this_property": ["The learned potential PET-OMat, first guess at the structure, which DFT may not use (15 atoms): 9 s on 4 vCPUs (AMD EPYC).", "The learned potential PET-OMat, screening and relaxations of candidate slabs, 4 runs (at most 128 atoms): from 4.2 min (1 face) to 9.2 min (13 faces) on 16 vCPUs, summing to 23 min.", "r²SCAN+rVV10 relaxation in a fixed cell, 6 runs (cell with vacuum): from 21 s (45 atoms, 9 k-points, 6 steps) to 71 s (90 atoms, 6 k-points, 12 steps) on 16 vCPUs (AMD EPYC), summing to 3.9 min.", "r²SCAN+rVV10 single point, 9 runs (cell with vacuum): from 8 s (45 atoms, 9 k-points) to 27 s (90 atoms, 12 k-points) on 16 vCPUs (AMD EPYC), summing to 2.6 min.", "r²SCAN+rVV10 single point, 2 runs (15 atoms): 11 s (96 k-points) and 12 s (108 k-points) on 4 vCPUs (AMD EPYC).", "r²SCAN+rVV10 single point (15 atoms, 80 k-points): 11 s on 4 vCPUs (Intel Xeon Platinum 8488C).", "r²SCAN+rVV10 single point with band energies, 3 runs (cell with vacuum): from 43 s (75 atoms, 16 k-points, bands at 38 k-points) to 67 s (90 atoms, 12 k-points, bands at 29 k-points) on 16 vCPUs (AMD EPYC), summing to 2.8 min.", "r²SCAN+rVV10 single point with band energies, 2 runs (15 atoms, bands at 1 k-point): 6 s (4×4×4 k-mesh) and 7 s (50 k-points) on 4 vCPUs (AMD EPYC).", "HSE06 single point with band energies (15 atoms, 50 k-points, bands at 2 k-points): 14 s on 16 vCPUs (AMD EPYC).", "HSE06 single point, 3 runs (cell with vacuum): from 38 s (45 atoms, 9 k-points) to 82 s (60 atoms, 6 k-points) on 16 vCPUs (AMD EPYC), summing to 2.7 min.", "Together these used 9.6 vCPU-hours.", "These runs were for 3 cuts of its faces together."]}}